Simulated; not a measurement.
{"material": "amorphous SiO₂/largely crystalline HfO₂ with an oxide layer of 75% Pb and 25% Ce", "family": "dipole layers between amorphous silica and largely crystalline hafnia", "design": {"dopant": "Pb", "codopant": "Ce", "share": 25}, "added_cations_1e14_per_cm2": {"Ce": 1.81, "Pb": 5.44}, "method": "Learned potentials made this structure. NEP89 quenched the two films, and PET-MAD relaxed them, and then, with every mass set to 25 u, melted the middle of the stack at 5000 K, held it at 3200 K for 4.5 ps, cooled it to 1400 K in 9 ps and then to 100 K, and relaxed it. r²SCAN at 500 eV (PAW, Γ point, dipole correction) then relaxed it for up to 12 steps, towards 0.12 eV/Å. Atoms tagged 0 stayed where the potentials put them, and those tagged 2 moved as one body. The undoped stacks' and crystalline oxides' values were calculated beforehand in the DFT code, with the same PAW files. A threshold shift is the vacuum step of a blank, which is the same stack with a layer of HfO₂, less this stack's.", "check_against_measurements": "This method missed its check: for six elements, differences between mean shifts were 0.32 V off, where 0.25 was allowed and predicting no change gives 0.44. That supports a large change's direction, and not its size. The other quantities are unchecked. No measured shift was compared for Ce. No measured shift was compared for Pb.", "limits": "There is no silicon channel, gate metal or fixed charge, and the layer was put at the interface by hand. The potentials have no explicit long-range electrostatics. PET-MAD's energies favour large dipoles more than r²SCAN's do, so it probably exaggerates differences between layers. The slab's free faces can set its gap. The melt's height is fixed by an assumed volume for each oxide, which the added thickness mostly repeats.", "note": "This is one small glass. Its step scatters from glass to glass by 0.6 to 1.2 V, depending on the layer, so only the mean of many is a prediction. A state's shares are as the DFT code divides it among the atoms, and another division would give other shares.", "zero_of_the_shifts": "The blank only adds HfO₂ to HfO₂, which should shift nothing, yet its vacuum step lies 0.26 ± 0.05 V from that of the stack with no layer, for an unknown cause. So the zero of these shifts is unsure by about that much, and those from the blank were mostly more negative than the measured ones.", "threshold_shift_of_all_cells_V": {"mean": -0.707, "standard_error": 0.065, "cells": 122, "mean_from_the_stack_with_no_layer": -0.448}, "r2SCAN": {"vacuum_step_hafnia_less_silica_eV": -1.63, "slab_gap_eV": 0.817, "highest_filled_state_shares": {"O": 0.78, "Si": 0.01, "Hf": 0.01, "Pb": 0.19, "Ce": 0.01}, "lowest_empty_state_shares": {"O": 0.04, "Si": 0.0, "Hf": 0.0, "Pb": 0.0, "Ce": 0.95}, "threshold_shift_V": 0.137, "largest_force_left_eV_per_angstrom": 0.753, "dopants": {"Ce": {"effective_coordination_number": 5.07, "oxygen_bond_angstrom": 2.231, "share_of_its_oxygens_on_Si": 0.0, "share_of_its_oxygens_on_Hf": 0.92}, "Pb": {"effective_coordination_number": 3.29, "oxygen_bond_angstrom": 2.339, "share_of_its_oxygens_on_Si": 0.44, "share_of_its_oxygens_on_Hf": 0.44}}, "Si_O_Si_bridges": 46, "oxygens_on_one_Si": 4, "O_O_bonds": 0}, "HSE06_on_that_structure": {"vacuum_step_hafnia_less_silica_eV": -1.758, "slab_gap_eV": 1.964}, "structure_from_the_learned_potentials": {"cell_angstrom": [10.5, 10.5, 30.0], "elements": "O Si Si O O Si Si O O Si O O Si O O O O O Si O O O O O O O O O Si O O Si O O O Si Si O O O Si O O O Si O O Si O O Si Si Si O Si O O O O Si O O Si Si Si O Si Si O O O O Hf Hf O Hf Hf O O O Hf Hf O O O O O O O O O O Hf O O O Hf Hf Hf O O O O O O Hf O Hf O O O O O O O O O Hf Hf Hf O O O Hf O O O Hf O O Hf Hf Hf O O Hf O O Hf O O Hf O Hf O Pb O O Ce O Pb Pb O O O O Pb O Pb O Pb Ce", "tags": "100010111110100100110000101010101110111100001000010111000110101000100110121112112212122212122221121221112221121211222221211111121211212222111122111111111111111111", "positions_angstrom": [[10.211, 0.083, 10.126], [2.773, 7.508, 6.283], [5.548, 6.995, 7.088], [3.584, 1.217, 8.028], [2.537, 1.72, 10.566], [3.217, 6.475, 8.794], [10.452, 5.122, 10.768], [2.254, 2.802, 13.149], [4.067, 10.169, 10.224], [4.35, 9.925, 11.828], [8.232, 2.335, 9.705], [2.497, 7.604, 7.883], [2.224, 1.548, 12.187], [8.548, 8.969, 6.126], [0.393, 4.509, 6.862], [10.396, 9.076, 12.36], [6.854, 7.806, 7.6], [10.115, 5.268, 9.225], [3.794, 1.178, 9.644], [7.505, 8.353, 11.453], [9.142, 8.653, 8.696], [6.147, 5.694, 6.326], [2.276, 0.732, 5.896], [8.913, 0.657, 7.663], [1.482, 4.71, 11.179], [10.33, 0.14, 5.518], [0.585, 1.109, 12.358], [8.212, 4.478, 7.569], [10.05, 0.036, 11.734], [4.796, 1.503, 5.746], [9.403, 4.058, 11.308], [2.027, 4.667, 6.816], [2.96, 6.633, 10.355], [8.494, 0.168, 12.157], [5.099, 2.09, 9.978], [0.05, 9.358, 9.116], [5.417, 3.67, 9.795], [4.237, 8.376, 12.294], [5.89, 10.387, 12.08], [1.746, 7.506, 12.614], [6.69, 4.342, 7.026], [7.545, 0.778, 5.402], [4.416, 7.71, 6.131], [2.776, 3.269, 6.406], [7.26, 9.916, 11.299], [5.593, 3.934, 8.169], [2.401, 5.958, 5.848], [9.656, 5.201, 7.678], [9.346, 6.672, 7.067], [7.842, 2.596, 12.58], [8.824, 0.057, 6.131], [3.03, 5.251, 11.242], [0.578, 7.847, 11.56], [0.917, 8.351, 10.06], [1.202, 10.078, 6.223], [2.55, 5.073, 8.304], [4.798, 6.534, 8.448], [10.128, 6.553, 11.465], [4.109, 4.354, 10.471], [6.364, 1.635, 6.159], [6.723, 4.133, 10.629], [6.475, 1.238, 7.741], [7.996, 3.194, 11.142], [3.366, 1.736, 6.513], [7.773, 1.135, 8.725], [0.888, 9.844, 7.814], [3.308, 7.33, 13.124], [8.456, 7.984, 7.391], [6.737, 3.186, 5.914], [3.605, 5.769, 12.673], [7.314, 10.452, 9.774], [1.851, 8.677, 5.63], [1.116, 7.841, 20.772], [4.594, 2.221, 24.172], [9.781, 7.412, 17.384], [9.661, 6.103, 18.844], [10.135, 9.405, 17.609], [2.843, 1.073, 24.596], [1.529, 8.839, 16.718], [6.173, 10.388, 17.227], [2.841, 10.139, 23.069], [6.346, 10.137, 23.067], [2.682, 9.954, 20.997], [4.594, 3.474, 22.59], [4.693, 0.683, 19.4], [6.346, 8.764, 24.537], [9.844, 8.764, 24.548], [8.105, 8.726, 22.585], [1.177, 6.169, 19.416], [2.842, 6.326, 24.597], [1.39, 3.578, 18.31], [4.594, 0.75, 22.781], [9.841, 4.884, 23.073], [8.093, 6.002, 22.777], [6.345, 1.072, 24.595], [3.962, 6.098, 18.147], [6.904, 0.486, 19.049], [4.593, 7.472, 24.169], [4.505, 2.509, 20.53], [1.086, 8.726, 22.585], [8.096, 3.476, 22.588], [10.09, 10.06, 21.022], [5.721, 7.447, 20.296], [3.957, 8.838, 18.298], [1.093, 0.753, 22.78], [2.84, 4.885, 23.075], [4.592, 5.999, 22.782], [2.396, 7.427, 18.054], [9.186, 4.251, 18.284], [6.345, 3.514, 24.543], [1.151, 8.892, 19.149], [8.096, 0.753, 22.777], [9.719, 6.779, 14.279], [2.484, 2.132, 20.531], [1.092, 3.475, 22.593], [2.839, 8.765, 24.537], [6.343, 6.324, 24.596], [8.096, 2.22, 24.171], [6.343, 4.886, 23.072], [7.737, 8.067, 20.455], [4.595, 8.724, 22.585], [6.423, 9.804, 20.814], [3.15, 7.399, 20.379], [10.173, 2.516, 17.75], [7.778, 6.367, 19.351], [1.708, 6.157, 16.621], [8.204, 9.316, 18.869], [8.095, 7.472, 24.168], [0.541, 0.685, 18.226], [9.839, 3.512, 24.547], [1.228, 3.873, 20.311], [4.435, 9.083, 20.303], [1.09, 7.473, 24.17], [9.549, 9.784, 15.829], [9.84, 6.32, 24.598], [9.844, 10.134, 23.071], [9.843, 1.069, 24.598], [1.091, 6.0, 22.782], [4.565, 5.724, 20.041], [6.554, 2.022, 20.466], [6.183, 4.723, 20.965], [1.021, 0.615, 20.21], [2.843, 3.515, 24.548], [1.093, 2.219, 24.175], [9.686, 7.414, 20.58], [7.531, 7.035, 13.19], [7.04, 8.708, 14.692], [10.365, 2.32, 20.163], [8.039, 3.568, 20.196], [3.236, 0.311, 12.646], [7.848, 0.322, 14.703], [3.044, 4.359, 16.915], [8.283, 1.766, 18.425], [2.985, 4.756, 20.998], [9.902, 4.757, 20.902], [3.187, 7.56, 14.681], [6.587, 8.158, 16.74], [4.559, 3.761, 19.097], [0.042, 3.347, 13.798], [10.33, 2.501, 15.859], [3.908, 0.25, 17.233], [0.762, 7.589, 15.104]]}, "structure_after_r2SCAN": {"cell_angstrom": [10.5, 10.5, 30.0], "elements": "O Si Si O O Si Si O O Si O O Si O O O O O Si O O O O O O O O O Si O O Si O O O Si Si O O O Si O O O Si O O Si O O Si Si Si O Si O O O O Si O O Si Si Si O Si Si O O O O Hf Hf O Hf Hf O O O Hf Hf O O O O O O O O O O Hf O O O Hf Hf Hf O O O O O O Hf O Hf O O O O O O O O O Hf Hf Hf O O O Hf O O O Hf O O Hf Hf Hf O O Hf O O Hf O O Hf O Hf O Pb O O Ce O Pb Pb O O O O Pb O Pb O Pb Ce", "tags": "100010111110100100110000101010101110111100001000010111000110101000100110121112112212122212122221121221112221121211222221211111121211212222111122111111111111111111", "positions_angstrom": [[10.125, 0.055, 10.126], [2.773, 7.508, 6.283], [5.548, 6.995, 7.088], [3.584, 1.217, 8.028], [2.443, 1.688, 10.542], [3.217, 6.475, 8.794], [10.507, 5.128, 10.74], [2.183, 2.779, 13.117], [3.986, 10.138, 10.188], [4.248, 9.899, 11.793], [8.262, 2.337, 9.683], [2.497, 7.604, 7.883], [2.111, 1.535, 12.179], [8.548, 8.969, 6.126], [0.393, 4.509, 6.862], [10.268, 9.012, 12.329], [6.854, 7.806, 7.6], [10.115, 5.268, 9.225], [3.715, 1.156, 9.645], [7.279, 8.289, 11.227], [9.142, 8.653, 8.696], [6.147, 5.694, 6.326], [2.276, 0.732, 5.896], [8.913, 0.657, 7.663], [1.502, 4.642, 11.133], [10.33, 0.14, 5.518], [0.469, 1.07, 12.33], [8.212, 4.478, 7.569], [9.926, 0.0, 11.732], [4.796, 1.503, 5.746], [9.352, 4.159, 11.231], [2.027, 4.667, 6.816], [2.927, 6.631, 10.361], [8.354, 0.086, 12.109], [5.007, 2.093, 9.989], [0.05, 9.358, 9.116], [5.378, 3.654, 9.793], [4.138, 8.366, 12.3], [5.786, 10.401, 12.014], [1.72, 7.632, 12.776], [6.69, 4.342, 7.026], [7.545, 0.778, 5.402], [4.416, 7.71, 6.131], [2.776, 3.269, 6.406], [7.133, 9.861, 11.214], [5.593, 3.934, 8.169], [2.401, 5.958, 5.848], [9.656, 5.201, 7.678], [9.346, 6.672, 7.067], [8.078, 2.586, 12.541], [8.824, 0.057, 6.131], [3.009, 5.263, 11.276], [0.685, 7.902, 11.558], [1.005, 8.442, 10.075], [1.202, 10.078, 6.223], [2.55, 5.073, 8.304], [4.798, 6.534, 8.448], [10.322, 6.566, 11.436], [4.135, 4.407, 10.512], [6.364, 1.635, 6.159], [6.687, 4.056, 10.669], [6.475, 1.238, 7.741], [8.035, 3.206, 11.077], [3.366, 1.736, 6.513], [7.773, 1.135, 8.725], [0.888, 9.844, 7.814], [3.273, 7.358, 13.285], [8.456, 7.984, 7.391], [6.737, 3.186, 5.914], [3.478, 5.794, 12.737], [7.247, 10.475, 9.73], [1.851, 8.677, 5.63], [0.634, 7.621, 20.026], [4.016, 1.991, 23.467], [9.107, 7.208, 16.776], [9.14, 5.871, 18.202], [9.49, 9.198, 17.084], [2.265, 0.842, 23.891], [0.811, 8.616, 15.902], [5.563, 10.217, 16.659], [2.263, 9.908, 22.364], [5.768, 9.906, 22.362], [2.044, 9.685, 20.276], [4.016, 3.244, 21.885], [4.097, 0.5, 18.798], [5.768, 8.534, 23.832], [9.266, 8.533, 23.843], [7.527, 8.496, 21.88], [0.64, 5.874, 18.734], [2.263, 6.095, 23.892], [0.805, 3.345, 17.563], [4.016, 0.519, 22.076], [9.263, 4.653, 22.368], [7.515, 5.771, 22.072], [5.767, 0.842, 23.89], [3.35, 5.888, 17.396], [6.301, 0.296, 18.45], [4.015, 7.241, 23.464], [3.938, 2.416, 19.848], [0.507, 8.495, 21.88], [7.518, 3.246, 21.883], [9.537, 9.87, 20.31], [5.174, 7.266, 19.439], [3.357, 8.713, 17.572], [0.515, 0.522, 22.075], [2.262, 4.654, 22.37], [4.014, 5.768, 22.077], [1.84, 7.265, 17.112], [8.609, 4.06, 17.597], [5.767, 3.283, 23.838], [0.597, 8.522, 18.32], [7.518, 0.522, 22.072], [8.698, 6.391, 13.793], [1.93, 1.975, 19.827], [0.514, 3.244, 21.888], [2.261, 8.534, 23.832], [5.765, 6.093, 23.891], [7.518, 1.989, 23.466], [5.765, 4.655, 22.367], [7.19, 7.838, 19.781], [4.016, 8.494, 21.88], [5.837, 9.575, 20.154], [2.631, 7.172, 19.678], [9.545, 2.271, 17.192], [7.249, 6.005, 18.831], [1.007, 5.958, 15.805], [7.63, 9.143, 18.256], [7.517, 7.241, 23.463], [-0.025, 0.442, 17.618], [9.261, 3.281, 23.842], [0.687, 3.74, 19.553], [3.846, 8.894, 19.587], [0.512, 7.242, 23.465], [8.958, 9.492, 15.255], [9.262, 6.09, 23.892], [9.266, 9.903, 22.366], [9.265, 0.838, 23.893], [0.513, 5.77, 22.076], [3.968, 5.548, 19.251], [5.962, 1.865, 19.804], [5.524, 4.494, 20.266], [0.448, 0.504, 19.58], [2.265, 3.284, 23.843], [0.514, 1.988, 23.47], [9.162, 7.261, 19.83], [6.678, 6.843, 12.752], [6.416, 8.529, 14.253], [9.81, 2.174, 19.48], [7.436, 3.471, 19.522], [3.133, 0.28, 12.604], [7.245, 0.231, 14.513], [2.446, 4.187, 16.076], [7.695, 1.567, 17.843], [2.478, 4.513, 20.284], [9.329, 4.58, 20.21], [3.502, 7.532, 14.857], [5.544, 7.795, 16.064], [4.038, 3.58, 18.333], [-0.419, 3.242, 13.651], [9.344, 1.988, 15.33], [3.349, 0.219, 16.615], [-0.379, 7.406, 14.579]]}, "run_times": ["melt and quench of 2 cells with the learned potential PET-MAD, 64 runs (162 atoms): 2,190 to 7,304 s each on 4 vCPUs (AMD EPYC, Intel Xeon).", "r²SCAN relaxation, 128 runs (162 atoms): 320 to 14,587 s each on 16 vCPUs (AMD EPYC, Intel Xeon).", "HSE06 single point, 3 runs (162 atoms): 591 to 923 s each on 16 vCPUs (AMD EPYC)."]}